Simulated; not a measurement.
{"formula": "Zr4GaP", "space_group": "P4/mcc", "property": "orbital make-up of the electronic states", "method": {"name": "r²SCAN, with Löwdin's projections of the states", "program": "our DFT code", "known_error": "In our tests on 61 crystals, our DFT code and VASP agreed within 0.05 eV on a centre and 1 point on a share nine times in ten, but another choice of orbitals often changes a share by 10 to 60% of itself, and typically moves a centre by 0.1 eV, or by 0.3 for an early metal's d and 0.7 for a metal's p."}, "notes": ["Our DFT code projects the states on free atoms' orbitals, made orthogonal by Löwdin's method, and our own script averages over energy, so counts and shares are approximate.", "A shell's centre is the mean energy of the middle 80% of its filled states, over all its element's atoms, and its marks are the means around their 10% and 90% points. Its count includes its share of the bonds, so a formally empty shell has one too.", "Energies are from the Fermi level, and states are counted down to −17 eV. A shell may have gaps between its marks, so its centre is a mean and needn't be a level. Weight in a distant band can pull a mark far out, and the centre too.", "Densities of states are of both spins, and are converged to about 5%, except beside narrow peaks and in dips. Those at the Fermi level are averaged over about 0.1 eV, so beside a steep edge they take in its tail.", "The rest of the states lies in shells that aren't named, such as most elements' outer s, or in no orbital, as between the atoms. Most metals' empty p shells aren't projected on, so their neighbours' counts and shares take in part of that weight."], "values": {"filled_shells": {"Zr 4d": {"electrons_per_atom": 3.1, "centre_eV": -1.45, "lower_mark_eV": -4.7, "upper_mark_eV": -0.4}, "Ga 4s": {"electrons_per_atom": 1.1, "centre_eV": -6.45, "lower_mark_eV": -8.1, "upper_mark_eV": -2.9}, "Ga 4p": {"electrons_per_atom": 2.4, "centre_eV": -2.12, "lower_mark_eV": -5.6, "upper_mark_eV": -0.6}, "P 3p": {"electrons_per_atom": 3.6, "centre_eV": -4.17, "lower_mark_eV": -6.2, "upper_mark_eV": -1.9}}, "states_at_the_fermi_level_per_eV_per_atom": 0.54, "mean_states_per_eV_per_atom_in_ranges_from_the_fermi_level": {"−1.5 to 0 eV": 1.11, "−0.3 to 0 eV": 0.67, "0 to 0.3 eV": 0.42, "0 to 1.5 eV": 0.56}, "shares_at_the_fermi_level_percent": {"Zr 4d": 75, "Ga 4p": 9, "P 3p": 4, "the rest": 12}, "states_at_the_fermi_level_per_eV_per_atom_of_its_element": {"Zr 4d": 0.61, "Ga 4s": 0.013, "Ga 4p": 0.27, "P 3p": 0.11}}, "structure": {"cell": {"a": 6.56, "c": 5.396}, "sites": [["Zr", "8m", 0.1634, 0.3496, 0], ["Ga", "2a", 0, 0, 0.25], ["P", "2c", 0.5, 0.5, 0.25]], "relaxed_in": "r²SCAN", "starting_structure": "a calculated one from the Alexandria database"}, "ground_state": {"method": "r²SCAN", "program": "our DFT code", "energy_above_hull_meV_per_atom": 26, "magnetic_order": "none"}, "notes_on_the_results": {"notes": ["Within 1.5 eV of the Fermi level the density of states, per eV and atom and averaged over about 0.1 eV, is highest (1.74) at −0.75 eV. It stays above half of that from −1.33 to −0.33 eV. Within 1.5 eV of the Fermi level it is lowest (0.34) at +0.30 eV.", "The remaining notes are on the crystal's structure and ground state.", "The crystal lies 26 meV per atom above another structure of this formula, one from our own calculations in space group I422."]}, "run_times": {"this_property": ["Our DFT code, r²SCAN single point with density of states (12 atoms, 252 k-points, 1,200-point k-mesh for the density of states): 27 s on 16 vCPUs (AMD EPYC)."]}}